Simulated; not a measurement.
{"formula": "P4S3", "space_group": "Pnma", "property": "relaxed structure and ground state", "method": {"name": "vdW-DF3-opt2", "program": "VASP 6.6.1", "in_general": "The crystal is relaxed with density functional theory in VASP, a plane-wave PAW code, using vdW-DF3-opt2, a nonlocal van der Waals functional, with spin. DFT starts from a learned potential's guess (PET-MAD or PET-OMat) where that lies near the starting structure, and from the starting structure too where the guess goes far. A few collinear magnetic orders are tried wherever a moment survives, and the relaxation keeps the starting symmetry unless such an order lowers it. All this is at 0 K, for perfectly ordered crystals, without zero-point energy, spin–orbit coupling or a Hubbard U. VASP gives the energies, forces and stresses, and our own optimiser moves the atoms and the cell, with the stress corrected for the finite cutoff."}, "values": {"volume_Å3_per_atom": 23.54, "density_g_per_cm3": 2.22, "formation_energy_eV_per_atom": -0.131, "band_gap_eV": 2.25, "least_direct_gap_eV": 2.26, "magnetic_order": "none"}, "structure": {"cell": {"a": 10.337, "b": 9.456, "c": 13.488}, "sites": [["P", "4c", 0.0174, 0.25, 0.0035], ["P", "4c", 0.0824, 0.25, 0.2456], ["P", "4c", 0.2174, 0.25, 0.6821], ["P", "4c", 0.4646, 0.25, 0.9716], ["P", "8d", 0.0499, 0.1307, 0.7508], ["P", "8d", 0.2383, 0.1301, 0.1623], ["S", "4c", 0.1703, 0.25, 0.5293], ["S", "4c", 0.4259, 0.25, 0.3548], ["S", "8d", 0.0675, 0.5782, 0.3718], ["S", "8d", 0.1493, 0.0793, 0.0262]], "relaxed_in": "vdW-DF3-opt2", "starting_structure": "a calculated one from the Materials Project", "before_relaxation": {"space_group": "Pnma", "cell": {"a": 10.702, "b": 9.864, "c": 14.258}, "sites": [["P", "4c", 0.0228, 0.25, 0.0097], ["P", "4c", 0.0797, 0.25, 0.2358], ["P", "4c", 0.208, 0.25, 0.6789], ["P", "4c", 0.4683, 0.25, 0.965], ["P", "8d", 0.048, 0.137, 0.7428], ["P", "8d", 0.2301, 0.1366, 0.16], ["S", "4c", 0.1651, 0.25, 0.5357], ["S", "4c", 0.4315, 0.25, 0.3595], ["S", "8d", 0.0634, 0.5868, 0.3724], ["S", "8d", 0.1475, 0.0875, 0.0318]]}}, "notes_on_the_results": {"notes": ["Relaxed P₄S₃: space group Pnma, 56 atoms in the primitive cell, 23.54 Å³ per atom, 2.22 g/cm³", "Neighbours: P1 and P4 have 3 S at 2.13 to 2.14 Å. P2, P3, P5 and P6 have 1 S at 2.11 to 2.12 Å and 2 P at 2.26 to 2.27 Å. S1, S2, S3 and S4 have 2 P at 2.11 to 2.14 Å (103 to 104° apart).", "The strongest bonds, judged by their lengths, form separate P₄S₃ groups, and the shortest contact between those is P–S at 3.43 Å.", "DFT ends in this structure both from the starting structure and from a learned potential's guess.", "Formation energy: −0.131 eV per atom, from black P (space group Cmce; measured enthalpies usually start from red P or else from white P, which lies higher) and orthorhombic S₈ (space group Fddd).", "Magnetism: no moments survive from a start with parallel spins.", "Band gap (vdW-DF3-opt2): 2.25 eV, indirect, from the zone-boundary point k = (0, 0.5, 0) to a point near k = (0, 0.31, 0). At their nearest, the two edges' k-points lie 0.12 Å⁻¹ apart. The least direct gap is 2.26 eV, at a point near k = (0, 0.39, 0). Here k is in the reciprocal axes of the conventional cell."]}, "run_times": {"this_calculation": ["The learned potential PET-MAD, first guess at the structure, which DFT may not use (56 atoms): 13 s on 4 vCPUs (Intel Xeon).", "VASP, vdW-DF3-opt2 single point, 2 runs (56 atoms, 4 k-points, spin-polarised, light settings): 3.2 min each on 32 vCPUs (Intel Xeon).", "The learned potential PET-OMat, finite-difference Hessian to precondition DFT's relaxation, 4 runs (56 atoms): 12 to 14 s each on 4 vCPUs (Intel Xeon), summing to 50 s.", "VASP, vdW-DF3-opt2 relaxation, 4 runs (56 atoms): from 9.2 min (4 k-points, 4 steps) to 27 min (4 k-points, 13 steps) on 32 vCPUs, summing to 70 min.", "VASP, vdW-DF3-opt2 single point with band energies (56 atoms, 8 k-points, bands at 87 k-points): 22 min on 32 vCPUs (AMD EPYC).", "Together these used 52 vCPU-hours."]}}